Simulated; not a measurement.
{"material": "amorphous SiO₂/largely crystalline HfO₂ with an oxide layer of 50% Sn and 50% Te", "family": "dipole layers between amorphous silica and largely crystalline hafnia", "design": {"dopant": "Sn", "codopant": "Te", "share": 50}, "added_cations_1e14_per_cm2": {"Sn": 3.63, "Te": 3.63}, "method": "Learned potentials made this structure. NEP89 quenched the two films, and PET-MAD relaxed them, and then, with every mass set to 25 u, melted the middle of the stack at 5000 K, held it at 3200 K for 4.5 ps, cooled it to 1400 K in 9 ps and then to 100 K, and relaxed it. r²SCAN at 500 eV (PAW, Γ point, dipole correction) then relaxed it for up to 12 steps, towards 0.12 eV/Å. Atoms tagged 0 stayed where the potentials put them, and those tagged 2 moved as one body. The undoped stacks' and crystalline oxides' values were calculated beforehand in the DFT code, with the same PAW files. A threshold shift is the vacuum step of a blank, which is the same stack with a layer of HfO₂, less this stack's.", "check_against_measurements": "This method missed its check: for six elements, differences between mean shifts were 0.32 V off, where 0.25 was allowed and predicting no change gives 0.44. That supports a large change's direction, and not its size. The other quantities are unchecked. No measured shift was compared for Sn. No measured shift was compared for Te.", "limits": "There is no silicon channel, gate metal or fixed charge, and the layer was put at the interface by hand. The potentials have no explicit long-range electrostatics. PET-MAD's energies favour large dipoles more than r²SCAN's do, so it probably exaggerates differences between layers. The slab's free faces can set its gap. The melt's height is fixed by an assumed volume for each oxide, which the added thickness mostly repeats.", "note": "This is one small glass. Its step scatters from glass to glass by 0.6 to 1.2 V, depending on the layer, so only the mean of many is a prediction. A state's shares are as the DFT code divides it among the atoms, and another division would give other shares.", "zero_of_the_shifts": "The blank only adds HfO₂ to HfO₂, which should shift nothing, yet its vacuum step lies 0.26 ± 0.05 V from that of the stack with no layer, for an unknown cause. So the zero of these shifts is unsure by about that much, and those from the blank were mostly more negative than the measured ones.", "threshold_shift_of_all_cells_V": {"mean": -0.39, "standard_error": 0.078, "cells": 126, "mean_from_the_stack_with_no_layer": -0.134}, "r2SCAN": {"vacuum_step_hafnia_less_silica_eV": -1.363, "slab_gap_eV": 3.274, "highest_filled_state_shares": {"O": 0.74, "Si": 0.0, "Hf": 0.03, "Sn": 0.0, "Te": 0.23}, "lowest_empty_state_shares": {"O": 0.57, "Si": 0.0, "Hf": 0.04, "Sn": 0.32, "Te": 0.07}, "threshold_shift_V": -0.462, "largest_force_left_eV_per_angstrom": 0.648, "dopants": {"Sn": {"effective_coordination_number": 5.03, "oxygen_bond_angstrom": 2.025, "share_of_its_oxygens_on_Si": 0.06, "share_of_its_oxygens_on_Hf": 0.61}, "Te": {"effective_coordination_number": 3.5, "oxygen_bond_angstrom": 1.94, "share_of_its_oxygens_on_Si": 0.08, "share_of_its_oxygens_on_Hf": 0.54}}, "Si_O_Si_bridges": 47, "oxygens_on_one_Si": 2, "O_O_bonds": 0}, "structure_from_the_learned_potentials": {"cell_angstrom": [10.5, 10.5, 30.0], "elements": "O Si O O O O O O Si Si O O O Si O O O Si O O Si O O O Si Si O Si Si Si Si O O O O O O Si Si O Si O Si O O O O O Si Si O O O Si O O O Si O O Si O Si O O Si Si O O O O O Hf O O O Hf O O O O O O O O O Hf O Hf O O O O O O O Hf O O O O O Hf O Hf O O O Hf O Hf Hf Hf O O O Hf O Hf Hf O O O Hf Hf O Hf O Hf O O Hf O O O Hf O Hf Hf Hf O Hf O O O Sn O Te Te O O O O O Sn O O O O Sn O O Te O O O Te Sn", "tags": "110000110001111101010001101100011000100010010101110001001001010101101000212111222211222212122122111221111212222212121111211221222122111112122111111111111111111111111111", "positions_angstrom": [[0.338, 4.186, 12.13], [0.77, 1.167, 9.398], [7.84, 9.416, 5.821], [8.157, 5.403, 7.61], [1.144, 0.239, 6.067], [3.814, 4.537, 5.808], [7.021, 8.877, 10.313], [6.887, 0.955, 9.799], [5.002, 1.686, 6.343], [2.759, 5.348, 6.77], [5.724, 2.92, 5.597], [4.915, 1.339, 12.566], [4.746, 10.165, 10.39], [4.606, 10.338, 12.026], [8.224, 4.865, 12.404], [6.58, 6.85, 11.84], [7.448, 3.324, 9.118], [9.634, 5.192, 11.612], [1.737, 1.59, 8.189], [3.071, 9.959, 12.422], [8.158, 5.497, 5.982], [0.932, 2.723, 5.869], [3.029, 6.828, 6.189], [9.31, 4.992, 10.013], [9.895, 8.337, 11.887], [9.995, 9.21, 8.873], [9.851, 8.541, 10.3], [1.4, 3.044, 11.597], [6.322, 9.556, 6.387], [4.019, 7.942, 6.805], [8.679, 4.283, 8.66], [4.843, 5.462, 10.228], [10.124, 6.712, 12.04], [1.177, 5.092, 6.669], [6.14, 9.698, 8.004], [0.122, 8.522, 5.824], [1.46, 1.639, 12.502], [4.744, 5.787, 8.667], [5.435, 4.437, 6.052], [9.903, 0.354, 8.922], [6.722, 5.468, 12.674], [5.652, 0.36, 5.726], [0.051, 3.935, 6.447], [5.524, 4.395, 12.336], [9.838, 3.474, 7.842], [5.066, 2.876, 10.206], [8.956, 8.503, 7.86], [1.525, 0.129, 10.399], [1.616, 0.038, 12.014], [6.211, 2.307, 9.231], [4.578, 7.365, 8.241], [5.369, 8.294, 5.973], [9.338, 4.465, 5.493], [6.931, 8.424, 11.862], [8.583, 6.984, 5.582], [2.973, 9.179, 6.714], [0.642, 2.554, 10.236], [1.333, 9.26, 6.671], [5.412, 1.902, 7.888], [2.916, 3.739, 11.444], [9.041, 8.372, 6.238], [5.748, 9.273, 12.612], [1.845, 1.586, 6.57], [8.414, 8.654, 12.528], [5.596, 4.886, 7.614], [4.499, 4.088, 11.088], [6.161, 10.024, 9.576], [3.397, 1.702, 6.16], [0.486, 9.415, 12.493], [3.217, 5.222, 8.353], [0.969, 8.95, 8.228], [6.674, 5.241, 5.353], [6.536, 7.702, 24.221], [1.397, 2.47, 20.839], [10.492, 5.964, 24.594], [4.146, 7.675, 19.052], [8.171, 9.396, 19.315], [9.412, 2.305, 20.774], [2.434, 9.46, 24.641], [5.239, 9.451, 24.59], [2.753, 4.204, 22.817], [0.033, 4.216, 22.631], [4.464, 0.5, 19.136], [6.696, 2.583, 20.767], [2.435, 5.954, 24.635], [8.008, 0.706, 22.83], [6.534, 0.703, 24.217], [7.68, 9.456, 24.647], [0.286, 4.226, 20.497], [0.039, 0.707, 22.634], [9.491, 0.896, 15.212], [10.485, 2.467, 24.585], [2.758, 0.705, 22.826], [3.806, 2.083, 17.355], [5.289, 7.697, 22.632], [8.011, 7.71, 22.836], [2.953, 9.443, 19.446], [4.488, 0.579, 15.044], [9.876, 0.144, 18.767], [5.282, 4.202, 22.625], [2.428, 2.459, 24.636], [4.138, 2.487, 20.912], [5.767, 0.725, 20.618], [1.46, 9.428, 20.885], [2.835, 2.473, 19.322], [0.041, 7.721, 22.641], [6.699, 5.861, 20.544], [8.005, 4.211, 22.824], [3.873, 5.954, 23.108], [7.676, 2.456, 24.636], [9.123, 5.96, 23.12], [1.285, 4.208, 24.214], [2.825, 5.969, 19.087], [5.288, 0.698, 22.63], [4.196, 9.386, 21.047], [5.238, 5.947, 24.586], [5.54, 7.667, 20.489], [9.391, 9.496, 20.989], [0.318, 7.733, 20.53], [8.208, 6.105, 19.167], [5.234, 2.455, 24.583], [9.406, 6.031, 20.986], [5.191, 5.578, 16.763], [1.291, 7.71, 24.224], [1.285, 0.708, 24.219], [4.158, 5.894, 20.934], [3.874, 9.455, 23.113], [7.681, 5.953, 24.645], [9.118, 2.46, 23.111], [9.462, 7.71, 19.07], [10.49, 9.468, 24.605], [3.869, 2.456, 23.106], [4.159, 4.214, 18.872], [1.673, 4.105, 18.968], [6.703, 9.438, 20.79], [5.214, 3.662, 17.084], [0.916, 1.665, 16.741], [6.531, 4.204, 24.213], [0.372, 0.675, 20.535], [9.127, 9.46, 23.125], [2.759, 7.707, 22.829], [5.484, 4.23, 20.484], [6.673, 3.954, 18.574], [1.416, 6.002, 20.581], [6.235, 1.948, 16.477], [2.307, 7.958, 16.574], [8.808, 2.442, 17.271], [10.014, 2.599, 15.876], [8.275, 7.775, 15.902], [6.427, 8.228, 15.799], [4.792, 3.445, 14.945], [6.936, 7.787, 18.954], [0.585, 8.76, 16.052], [2.418, 6.101, 17.126], [5.155, 6.773, 15.289], [1.892, 0.698, 19.133], [8.298, 6.299, 17.034], [9.284, 4.326, 19.123], [1.663, 7.92, 18.83], [8.107, 2.612, 19.191], [3.146, 9.675, 17.255], [7.267, 0.759, 19.085], [5.712, 1.915, 14.361], [3.5, 7.711, 14.953], [8.509, 9.307, 17.05], [6.572, 5.877, 14.227], [4.831, 0.406, 17.014], [10.316, 10.383, 16.844]]}, "structure_after_r2SCAN": {"cell_angstrom": [10.5, 10.5, 30.0], "elements": "O Si O O O O O O Si Si O O O Si O O O Si O O Si O O O Si Si O Si Si Si Si O O O O O O Si Si O Si O Si O O O O O Si Si O O O Si O O O Si O O Si O Si O O Si Si O O O O O Hf O O O Hf O O O O O O O O O Hf O Hf O O O O O O O Hf O O O O O Hf O Hf O O O Hf O Hf Hf Hf O O O Hf O Hf Hf O O O Hf Hf O Hf O Hf O O Hf O O O Hf O Hf Hf Hf O Hf O O O Sn O Te Te O O O O O Sn O O O O Sn O O Te O O O Te Sn", "tags": "110000110001111101010001101100011000100010010101110001001001010101101000212111222211222212122122111221111212222212121111211221222122111112122111111111111111111111111111", "positions_angstrom": [[0.422, 4.18, 12.101], [0.78, 1.148, 9.401], [7.84, 9.416, 5.821], [8.157, 5.403, 7.61], [1.144, 0.239, 6.067], [3.814, 4.537, 5.808], [6.948, 8.747, 10.325], [6.931, 0.898, 9.775], [5.002, 1.686, 6.343], [2.759, 5.348, 6.77], [5.724, 2.92, 5.597], [4.98, 1.097, 12.879], [4.786, 10.179, 10.45], [4.627, 10.214, 12.093], [8.29, 4.683, 12.273], [6.669, 6.706, 11.992], [7.448, 3.324, 9.118], [9.686, 5.136, 11.566], [1.737, 1.59, 8.189], [3.063, 9.891, 12.409], [8.158, 5.497, 5.982], [0.932, 2.723, 5.869], [3.029, 6.828, 6.189], [9.381, 4.99, 9.96], [9.886, 8.297, 11.87], [9.995, 9.21, 8.873], [9.839, 8.527, 10.287], [1.45, 3.006, 11.594], [6.322, 9.556, 6.387], [4.019, 7.942, 6.805], [8.679, 4.283, 8.66], [4.882, 5.404, 10.215], [10.11, 6.673, 12.017], [1.177, 5.092, 6.669], [6.14, 9.698, 8.004], [0.122, 8.522, 5.824], [1.488, 1.593, 12.498], [4.744, 5.787, 8.667], [5.435, 4.437, 6.052], [9.903, 0.354, 8.922], [6.832, 5.274, 12.738], [5.652, 0.36, 5.726], [0.051, 3.935, 6.447], [5.553, 4.312, 12.362], [9.838, 3.474, 7.842], [5.117, 2.794, 10.257], [8.956, 8.503, 7.86], [1.531, 0.096, 10.388], [1.616, -0.01, 12.003], [6.242, 2.262, 9.234], [4.578, 7.365, 8.241], [5.369, 8.294, 5.973], [9.338, 4.465, 5.493], [6.929, 8.284, 11.888], [8.583, 6.984, 5.582], [2.973, 9.179, 6.714], [0.669, 2.524, 10.246], [1.333, 9.26, 6.671], [5.412, 1.902, 7.888], [2.975, 3.667, 11.454], [9.041, 8.372, 6.238], [5.73, 9.107, 12.624], [1.845, 1.586, 6.57], [8.412, 8.632, 12.506], [5.596, 4.886, 7.614], [4.557, 4.039, 11.105], [6.177, 9.97, 9.6], [3.397, 1.702, 6.16], [0.484, 9.369, 12.473], [3.217, 5.222, 8.353], [0.969, 8.95, 8.228], [6.674, 5.241, 5.353], [7.773, 6.65, 24.536], [2.594, 1.542, 21.105], [11.729, 4.912, 24.909], [5.435, 6.668, 19.434], [9.432, 8.36, 19.672], [10.656, 1.266, 21.109], [3.671, 8.408, 24.957], [6.476, 8.399, 24.906], [3.99, 3.152, 23.133], [1.27, 3.164, 22.946], [5.91, -0.833, 19.272], [7.925, 1.498, 21.17], [3.672, 4.902, 24.95], [9.246, -0.346, 23.145], [7.772, -0.349, 24.533], [8.918, 8.404, 24.962], [1.483, 3.261, 20.79], [1.276, -0.345, 22.949], [10.868, 0.053, 15.498], [11.722, 1.415, 24.9], [3.996, -0.347, 23.141], [5.007, 1.026, 17.799], [6.526, 6.645, 22.948], [9.248, 6.658, 23.152], [4.25, 8.414, 19.735], [5.142, -0.157, 15.32], [11.21, -0.982, 19.136], [6.519, 3.15, 22.94], [3.666, 1.407, 24.951], [5.354, 1.405, 21.122], [6.98, -0.376, 20.903], [2.74, 8.347, 21.161], [3.983, 1.576, 19.59], [1.278, 6.669, 22.957], [7.924, 4.769, 20.79], [9.242, 3.159, 23.14], [5.11, 4.902, 23.423], [8.913, 1.404, 24.951], [10.36, 4.908, 23.436], [2.522, 3.156, 24.529], [4.152, 4.986, 19.474], [6.525, -0.354, 22.945], [5.461, 8.409, 21.369], [6.475, 4.895, 24.901], [6.836, 6.626, 20.837], [10.672, 8.448, 21.33], [1.569, 6.704, 20.859], [9.461, 5.098, 19.443], [6.471, 1.403, 24.898], [10.644, 4.972, 21.278], [6.913, 4.41, 16.972], [2.528, 6.658, 24.539], [2.522, -0.344, 24.534], [5.38, 4.835, 21.233], [5.111, 8.403, 23.428], [8.918, 4.901, 24.96], [10.356, 1.408, 23.426], [10.732, 6.676, 19.388], [11.728, 8.416, 24.92], [5.106, 1.404, 23.422], [5.363, 3.253, 19.163], [2.836, 3.236, 19.201], [7.982, 8.374, 21.172], [6.408, 2.622, 17.374], [2.089, 0.75, 17.273], [7.768, 3.152, 24.528], [1.664, -0.361, 20.877], [10.364, 8.408, 23.44], [3.996, 6.655, 23.144], [6.723, 3.119, 20.785], [7.809, 2.704, 18.926], [2.687, 5.008, 20.944], [7.236, 1.012, 16.489], [3.389, 7.035, 16.896], [9.994, 1.152, 17.667], [11.231, 1.68, 16.38], [9.182, 6.832, 16.289], [7.35, 7.15, 16.495], [5.473, 2.679, 15.369], [8.207, 6.758, 19.308], [1.638, 7.766, 16.424], [4.314, 5.29, 17.337], [5.95, 5.726, 15.982], [3.258, -0.291, 19.584], [9.581, 5.362, 17.353], [10.478, 3.267, 19.379], [2.934, 6.798, 19.05], [9.327, 1.54, 19.577], [4.228, 8.742, 17.576], [8.544, -0.308, 19.472], [6.203, 1.206, 14.482], [4.54, 6.924, 15.297], [9.6, 8.372, 17.398], [6.93, 5.419, 14.314], [5.879, -0.607, 17.147], [11.406, 9.436, 17.164]]}, "run_times": ["melt and quench of 2 cells with the learned potential PET-MAD, 64 runs (168 atoms): 2,907 to 5,144 s each on 4 vCPUs (AMD EPYC).", "r²SCAN relaxation, 128 runs (168 atoms): 144 to 926 s each on 16 vCPUs (AMD EPYC, Intel Xeon).", "HSE06 single point, 4 runs (168 atoms): 432 to 620 s each on 16 vCPUs (AMD EPYC)."]}